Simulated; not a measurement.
{"formula": "YCuSi2", "space_group": "P2_1/m", "property": "Bader charges", "method": {"name": "r²SCAN, with Bader's analysis of the density", "program": "our DFT code", "known_error": "In our tests on over 100 crystals, our DFT code's and VASP's mean charges of an element differed by 0.01 e in the median, and by about 0.3 e at most, in perchlorates, where our DFT code's match a calculation with all the electrons."}, "notes": ["Sites are numbered by element in the order of the structure's list, and are given only where an element's atoms differ by 0.05 e or more.", "A Bader charge is not an oxidation state: in a salt it's usually smaller, and in an alloy it also counts how the atoms share the space.", "Our own script averages the atoms' charges, and gives any maximum of the density on a bond between two like atoms of a non-metal or metalloid to those atoms.", "Electrons between the atoms, as in an electride, count as an atom's unless the density has a maximum there."], "structure": {"cell": {"a": 4.055, "b": 3.948, "c": 8.629, "beta": 102.39}, "sites": [["Y", "2e", 0.0916, 0.25, 0.2025], ["Cu", "2e", 0.3543, 0.25, 0.6536], ["Si", "2e", 0.4617, 0.25, 0.9253], ["Si", "2e", 0.7816, 0.25, 0.503]], "relaxed_in": "r²SCAN", "starting_structure": "a calculated one from the Alexandria database"}, "values": {"mean_charges_e": {"Y": 1.67, "Cu": -0.58, "Si": -0.54}, "charges_of_unlike_sites_e": {"Si1": -0.87, "Si2": -0.22}, "mean_basin_volumes_Å3": {"Y": 15.2, "Cu": 14.7, "Si": 18.7}}, "ground_state": {"method": "r²SCAN", "program": "our DFT code", "energy_above_hull_meV_per_atom": 50, "magnetic_order": "none"}, "notes_on_the_results": {"notes": ["The remaining notes are on the crystal's structure and ground state.", "Another structure of this formula, one from Alexandria in space group Cmcm, lies 12 meV per atom below the crystal."]}, "run_times": {"this_property": ["Our DFT code, r²SCAN single point with Bader charges (8 atoms, 700 k-points): 13 s on 16 vCPUs (AMD EPYC)."]}}